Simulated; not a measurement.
{"material": "SrCa2In2Ge", "space_group": "Cmcm (63)", "method": "Plane-wave PAW DFT in our DFT code, on a perfect, fully ordered crystal, which may really be disordered, or stable only at another pressure or temperature. The main method, r²SCAN, relaxed it at 0 K within its space group, and searched its primitive cell for a lower electronic or magnetic state. Its Fermi surface is in r²SCAN, PBEsol, LAK (the meta-GGA of Lebeda, Aschebrock and Kümmel), HSE06 and r²SCAN with spin–orbit coupling, all from that structure and any moments, with no further search. Spin–orbit coupling is left out unless it's named. The interpolated bands were cut into sheets at a row of energies, for a thermal mean at 295 K, and Chambers's formula was summed over the electrons' semiclassical orbits on them, without magnetic breakdown. Except in any section on phonons, the scattering isn't calculated. Every state is assumed to have either the same mean free path λ or the same relaxation time, whose size then cancels from the weak-field Hall coefficient.", "definitions": "The Hall tensor R is that of E = (R B) × J, and is negative for electrons. Its mean is a third of its trace. The Hall density is 1/|eR|, from that mean, and counts the carriers only for a single round pocket. ρλ is the resistivity times an equal path, and its mean is that of the mean conductivity. The Hall mobility is the size of the mean R over the mean resistivity, so in an anisotropic metal it mixes directions. It's left out where the anisotropy is extreme, or puts it above the mobility for every choice of axes. The ballistic conductance is per area of the named plane. x lies along a, y in the plane of a and b, and z at right angles to both.", "tests": "Our tests, as shares of a Hall tensor's largest component (or of 0.5e-10 m³/C, if that is more), for assumed scattering: in the main method, finer meshes and sheets moved about 4,000 metals' tensors at 0 K by a median 0.3%, about one in 100 by over 10%, and the worst by 56%. Our own sum over the triangles stands in for the orbits where the usual sheets failed, where ρλ differs over tenfold between directions, or where the tensors at 0 and 295 K lie very far apart. In PBEsol, VASP with BoltzTraP2 repeated 131 cells of up to 8 atoms within a median 2.5% for equal paths and 5% for equal times, though a tenth were over about 20% off, and the worst 73%. The finer settings moved the mean transverse magnetoresistance at 100 T nm by a median 0.3% of itself and up to 20%, where it's over 0.001%. HSE06's k-mesh is twice as coarse as the others', and neither it nor the phonons' meshes were tested.", "lab_check": "Our Hall coefficients missed their lab check, which was fixed beforehand for equal paths. In 15 nonmagnetic compounds at room temperature, two of them silicides and none an aluminide, the main method's differed from the measured ones by a median 59%, with one sign wrong, and 5 of 14 elements' signs were wrong too. For equal times the compounds' differed by 57%, with no sign wrong. With the phonons' own scattering they differed by 39%, with no sign wrong, in the 14 that gave a value. Most of the measurements are of films or were read off figures, and three doubtful ones were left out. Other studies of three of our worst misses, which we looked for only afterwards, differ from those used by up to tenfold and lie nearer to ours, so these figures may overstate our errors up to twofold.", "doubts": ["Some of these results are doubtful; see the notes after them."], "with_the_phonons'_scattering": "Its phonons weren't calculated, so its stability is unchecked too.", "Hall_coefficient_at_295_K_for_assumed_scattering_1e-10_m3_C": {"r²SCAN": {"equal_mean_free_paths": {"field along a": 52.4, "field along b": -3.24, "field along c": -6.76, "mean": 14.1}, "equal_relaxation_times": {"field along a": 18.1, "field along b": -4.32, "field along c": -11.6, "mean": 0.733}}, "PBEsol": {"equal_mean_free_paths": {"field along a": 39.3, "field along b": -3.24, "field along c": -6.33, "mean": 9.89}, "equal_relaxation_times": {"field along a": 14.1, "field along b": -4.15, "field along c": -10.4, "mean": -0.174}}, "LAK": {"equal_mean_free_paths": {"field along a": 54.8, "field along b": -3.31, "field along c": -6.86, "mean": 14.9}, "equal_relaxation_times": {"field along a": 19.6, "field along b": -4.99, "field along c": -11.4, "mean": 1.05}}, "HSE06": {"equal_mean_free_paths": {"field along a": 52.2, "field along b": -3.12, "field along c": -7.09, "mean": 14.0}, "equal_relaxation_times": {"field along a": 19.1, "field along b": -4.19, "field along c": -10.8, "mean": 1.36}}, "r²SCAN with spin–orbit coupling": {"equal_mean_free_paths": {"field along a": 55.0, "field along b": -3.42, "field along c": -6.97, "mean": 14.9}, "equal_relaxation_times": {"field along a": 18.8, "field along b": -4.01, "field along c": -10.4, "mean": 1.47}}}, "its_mean_for_equal_paths": {"sign": "All 5 methods with a value have it positive, though they share that assumption.", "range_across_methods_1e-10_m3_C": 5.01, "as_percent_of_their_mean_size": 37.0, "equal_times_give_the_opposite_sign_in": ["PBEsol"]}, "from_that_mean": {"r²SCAN": {"sign": "as of holes", "Hall_density_1e22_per_cm3": 0.442, "Hall_density_per_atom": 0.134, "Hall_mobility_for_each_nm_of_path_cm2_V_s": 4.16}, "LAK": {"sign": "as of holes", "Hall_density_1e22_per_cm3": 0.42, "Hall_density_per_atom": 0.128, "Hall_mobility_for_each_nm_of_path_cm2_V_s": 4.38}, "HSE06": {"sign": "as of holes", "Hall_density_1e22_per_cm3": 0.446, "Hall_density_per_atom": 0.136, "Hall_mobility_for_each_nm_of_path_cm2_V_s": 4.11}, "r²SCAN with spin–orbit coupling": {"sign": "as of holes", "Hall_density_1e22_per_cm3": 0.42, "Hall_density_per_atom": 0.128, "Hall_mobility_for_each_nm_of_path_cm2_V_s": 4.34}}, "by_band_in_r²SCAN_for_equal_paths": {"about": "The bands near the Fermi level, upwards in energy, but for those with next to no part. Two that a screw axis sticks together on a face of the zone count as one.", "bands": [{"percent_of_the_conductivity": 0.1, "part_of_the_mean_Hall_coefficient_1e-10_m3_C": 0.253}, {"percent_of_the_conductivity": 46.6, "part_of_the_mean_Hall_coefficient_1e-10_m3_C": 1.57}, {"percent_of_the_conductivity": 53.3, "part_of_the_mean_Hall_coefficient_1e-10_m3_C": 12.3}]}, "magnetoresistance": {"about": "The rise of the resistivity in a field, in % and to no finer than 0.001, for equal paths. It depends only on the field times the path. A mean is over fields and currents along x, y and z. These values have no lab check.", "transverse_mean": {"r²SCAN": {"100 T nm": 0.73, "1000 T nm": 30.0}, "PBEsol": {"100 T nm": 1.0, "1000 T nm": 32.0}, "LAK": {"100 T nm": 0.75, "1000 T nm": 30.0}, "HSE06": {"100 T nm": 0.6, "1000 T nm": 29.0}, "r²SCAN with spin–orbit coupling": {"100 T nm": 1.8, "1000 T nm": 61.0}}, "longitudinal_mean": {"r²SCAN": {"100 T nm": 0.38, "1000 T nm": 15.0}, "PBEsol": {"100 T nm": 0.42, "1000 T nm": 14.0}, "LAK": {"100 T nm": 0.39, "1000 T nm": 15.0}, "HSE06": {"100 T nm": 0.36, "1000 T nm": 15.0}, "r²SCAN with spin–orbit coupling": {"100 T nm": 0.4, "1000 T nm": 12.0}}, "in_r²SCAN_at_100_T_nm": {"field along x": {"current along x": 0.039, "current along y": 0.64, "current along z": 0.42}, "field along y": {"current along x": 0.021, "current along y": 0.57, "current along z": 1.0}, "field along z": {"current along x": 0.046, "current along y": 2.2, "current along z": 0.53}}}, "Fermi_surface": {"r²SCAN": {"rho_lambda_1e-16_ohm_m2": {"along a": 14.5, "along b": 97.3, "along c": 110.0, "mean": 34.0}, "mean_speed_1e5_m_s": 5.23, "ballistic_conductance_1e15_S_m2": {"(001)": 0.109, "(100)": 0.38, "(010)": 0.0963, "(110)": 0.357, "(101)": 0.361, "(011)": 0.115, "(111)": 0.341}}, "PBEsol": {"rho_lambda_1e-16_ohm_m2": {"along a": 14.9, "along b": 78.3, "along c": 91.4, "mean": 33.0}, "mean_speed_1e5_m_s": 4.67, "ballistic_conductance_1e15_S_m2": {"(001)": 0.121, "(100)": 0.377, "(010)": 0.114, "(110)": 0.355, "(101)": 0.359, "(011)": 0.131, "(111)": 0.34}}, "LAK": {"rho_lambda_1e-16_ohm_m2": {"along a": 14.5, "along b": 96.2, "along c": 111.0, "mean": 33.9}, "mean_speed_1e5_m_s": 5.39, "ballistic_conductance_1e15_S_m2": {"(001)": 0.108, "(100)": 0.38, "(010)": 0.097, "(110)": 0.357, "(101)": 0.361, "(011)": 0.115, "(111)": 0.341}}, "HSE06": {"rho_lambda_1e-16_ohm_m2": {"along a": 14.5, "along b": 96.0, "along c": 117.0, "mean": 34.0}, "mean_speed_1e5_m_s": 6.26, "ballistic_conductance_1e15_S_m2": {"(001)": 0.106, "(100)": 0.381, "(010)": 0.0962, "(110)": 0.357, "(101)": 0.361, "(011)": 0.114, "(111)": 0.342}}, "r²SCAN with spin–orbit coupling": {"rho_lambda_1e-16_ohm_m2": {"along a": 14.4, "along b": 100.0, "along c": 118.0, "mean": 34.2}, "mean_speed_1e5_m_s": 5.16, "ballistic_conductance_1e15_S_m2": {"(001)": 0.103, "(100)": 0.38, "(010)": 0.0932, "(110)": 0.356, "(101)": 0.361, "(011)": 0.112, "(111)": 0.341}}}, "at_0_K": {"Hall_coefficient_1e-10_m3_C": {"r²SCAN": {"equal_mean_free_paths": {"field along a": 50.4, "field along b": -3.23, "field along c": -7.17, "mean": 13.3}, "equal_relaxation_times": {"field along a": 18.2, "field along b": -4.33, "field along c": -12.0, "mean": 0.628}}}, "largest_change_of_a_component_with_finer_meshes_and_sheets_in_r²SCAN": {"equal_mean_free_paths": {"1e-10_m3_C": 0.22, "percent_of_the_largest_component": 0.4}, "equal_relaxation_times": {"1e-10_m3_C": 0.11, "percent_of_the_largest_component": 0.6}}}, "copper_calculated_likewise": {"Hall_coefficient_at_295_K_1e-10_m3_C": {"with_the_phonons'_scattering": {"r²SCAN": -0.399, "PBEsol": -0.389, "RPBE": -0.477}, "equal_mean_free_paths": {"r²SCAN": -0.357, "PBEsol": -0.358, "LAK": -0.35, "HSE06": -0.375}, "equal_relaxation_times": {"r²SCAN": -0.452, "PBEsol": -0.453, "LAK": -0.444, "HSE06": -0.472}}, "transverse_magnetoresistance_at_100_T_nm_percent": {"r²SCAN": 0.027, "PBEsol": 0.027, "LAK": 0.027, "HSE06": 0.028}}, "structure_in_r²SCAN": {"conventional_cell": {"lengths_A": [4.5798, 11.7774, 13.5475], "angles_deg": [90.0, 90.0, 90.0]}, "primitive_vectors_A": [[2.2899, -5.8887, 0.0], [2.2899, 5.8887, 0.0], [0.0, 0.0, 13.5475]], "fractional_sites": [["Sr", 0.8448, 0.1552, 0.25], ["Sr", 0.1552, 0.8448, 0.75], ["Ca", 0.8689, 0.1311, 0.5964], ["Ca", 0.1311, 0.8689, 0.0964], ["Ca", 0.8689, 0.1311, 0.9036], ["Ca", 0.1311, 0.8689, 0.4036], ["In", 0.5801, 0.4199, 0.5823], ["In", 0.4199, 0.5801, 0.0823], ["In", 0.5801, 0.4199, 0.9177], ["In", 0.4199, 0.5801, 0.4177], ["Ge", 0.5636, 0.4364, 0.25], ["Ge", 0.4364, 0.5636, 0.75]]}, "notes_on_the_results": {"doubts": ["In HSE06 the program warned of a possible lower state, with a gap or unpaired spins, though true metals can get that warning too. None was searched for.", "In r²SCAN its ρλ differs 7.6-fold between directions, so a polycrystal's Hall coefficient can lie far from this mean."]}, "run_times": ["r²SCAN relaxation of the crystal, with a search for lower electronic states, in our DFT code (12 atoms): 319 s on 32 vCPUs (AMD EPYC).", "r²SCAN Fermi sheets at 295 K, with their orbits in a magnetic field, in our DFT code (12 atoms): 52 s on 16 vCPUs (AMD EPYC).", "r²SCAN Fermi sheets at 0 K, with their orbits in a magnetic field, in our DFT code, 2 runs (12 atoms): 28 to 111 s each on 16 vCPUs (AMD EPYC, AMD EPYC 9755).", "PBEsol Fermi sheets at 295 K, with their orbits in a magnetic field, in our DFT code (12 atoms): 64 s on 16 vCPUs (AMD EPYC).", "LAK Fermi sheets at 295 K, with their orbits in a magnetic field, in our DFT code (12 atoms): 88 s on 16 vCPUs (Intel Xeon).", "HSE06 Fermi sheets at 295 K, with their orbits in a magnetic field, in our DFT code (12 atoms): 157 s on 16 vCPUs (Intel Xeon).", "r²SCAN with spin–orbit coupling Fermi sheets at 295 K, with their orbits in a magnetic field, in our DFT code (12 atoms): 1,313 s on 16 vCPUs (Intel Xeon)."]}